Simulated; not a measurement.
{"formula": "MgTa2O6", "space_group": "P4_2/mnm", "property": "point defect", "of": {"defect": "Al on Mg's site"}, "method": {"name": "r²SCAN supercell at one k-point, searched from several starting structures in PBEsol, corrected for its size, and set against HSE06's band edges", "program": "VASP 6.6.1, with our DFT code for the band edges and the permittivity, and pydefect 0.10.1 for the correction", "known_error": "Twenty donors' levels were 0.15 eV from measured ones on average, but the seven deeper than 0.1 eV were 0.4 off and the worst 1.4; formation energies were 0.5 eV off for Schottky and Frenkel pairs, nearly all in halides, and a like calculation of neutral oxygen vacancies was 0.8 eV off."}, "notes": ["Charges from +1 to −1 were calculated, in a supercell of 90 atoms whose images lie 10.3 Å apart. There, at one mean-value k-point, away from Γ, VASP relaxed eight defect structures with PBEsol, and then, with r²SCAN, the best at each charge that the defect held. A relaxation stops, often at its first step in the second functional, once it is predicted to gain under 4 meV more in the first or 8 meV in the second, and that gain is counted. One that runs out of steps may have up to 50 meV left. The size correction (after Kumagai and Oba) uses a static permittivity of 31 to 32 by axis.", "Only the nearest neighbours are listed, so longer bonds may be left out. In such a compound of Ta, HSE06's gap may be too wide as well as too narrow, and the levels' depths err with it. The edges' error also passes into the formation energies of charged states, and of those with a shallow or localised carrier.", "The remaining notes are on the crystal's structure and ground state.", "A real form can lie above another if it is made at high pressure or temperature. DFT can also misrank two forms, as r²SCAN puts rutile above anatase, and hcp Co above bcc.", "In a wide-gap oxide of Ti, V, Nb, Ta, Mo or W, the gap in r²SCAN is typically 0 to 15% below the measured edge of absorption, by our tests."], "caution": "Some of these results are doubtful; see the notes after them.", "structure": {"cell": {"a": 4.724, "c": 9.191}, "sites": [["Mg", "2a", 0, 0, 0], ["Ta", "4e", 0, 0, 0.3322], ["O", "4f", 0.3106, 0.3106, 0], ["O", "8j", 0.2977, 0.2977, 0.3244]], "relaxed_in": "r²SCAN", "starting_structure": "a measured one from the Crystallography Open Database"}, "values": {"host_band_gap_eV": 4.4, "stable_charges": [1, 0], "further_charges_may_be_stable": true, "transition_levels": [{"charges": "+1/0", "above_valence_band_eV": 3.82, "below_conduction_band_eV": 0.58, "kind": "electron localised at the defect"}], "formation_energy_with_fermi_level_at_valence_band_top_eV": {"+1": -3.4, "0": 0.42}, "formation_energy_with_fermi_level_in_mid_gap_eV": -1.2, "growth_for_these_energies": {"favours_the_defect": "most", "chemical_potentials_from_elements_at_0_K_eV": {"Al": -2.02, "Mg": -2.3}, "in_equilibrium_with": ["solid Ta₂O₅ (structure by analogy)", "solid Al₂Ta₆O₁₁ from our own calculations", "solid AlTaO₄ from the Materials Project"]}, "unpaired_electrons": {"+1": 0, "0": 1}, "capture_of_a_carrier": {"charge_before": 0, "captures": "hole", "zero_phonon_line_eV": 3.82, "relaxation_energy_eV": 1.1, "mean_phonon_energy_meV": 71, "huang_rhys_factor": 15.5, "classical_barrier_to_nonradiative_capture_eV": 1.68, "emission_peak_if_radiative_eV": 2.72, "emission_width_at_300_K_eV": 0.7}}, "ground_state": {"method": "r²SCAN", "program": "our DFT code", "energy_above_hull_meV_per_atom": 6, "magnetic_order": "none"}, "notes_on_the_results": {"notes": ["Aligned by the mean electrostatic potential, HSE06's valence-band top lies 0.72 eV below r²SCAN's, and its conduction-band bottom 0.31 eV above r²SCAN's, whose gap is 3.37 eV with the supercell's settings. These values leave out spin–orbit coupling, which hardly changes the ground state's gap. Unless it is said below, a deep level stays put while those edges move, so its depth changes by that edge's shift.", "At the level (+1/0) the electron is localised on a single Ta (one with 6 O neighbours). Its energy is taken from the orbital that it fills, in the distorted cell with that orbital empty, since r²SCAN would spread it out, and moves with the conduction-band bottom from r²SCAN to HSE06. It isn't known whether the defect can turn negative, since no starting structure put a second electron into the first one's distortion.", "At a charge of +1, it has 6 O at 1.94 to 1.99 Å, where Mg had 6 O at 2.08 to 2.11 Å. At a charge of 0 the defect has the localised electron. 58% of its orbital is on one Ta, with 20% on another Ta nearby. The first Ta's 6 bonds to O, of 1.97 to 2.04 Å, lengthen by between 0.00 and 0.09 Å.", "At a charge of 0 the defect can capture a hole from the valence-band top, which frees 3.82 eV. The atoms then move, by 2.6 amu^½ Å in mass-weighted distance, and give 1.10 eV to phonons, so the emission peaks at 2.72 eV. Of that relaxation, 0.35 eV is the correction for the cell's size, mostly for the ions' polarisation beyond it. The motion and its forces are only those within the cell. By the forces that set off that motion, the phonons' mean energy is 71 meV, and so the Huang–Rhys factor is 16. That makes the band 0.66 eV wide at half its height in the cold, and 0.70 eV at 300 K. The two states' parabolas cross 1.7 eV up, which is the classical barrier to capture without light. Any error in HSE06's gap passes into these energies. Stiff modes rule the phonons' mean energy, so the Huang–Rhys factor is a lower bound. The hole is taken from its band's edge, though by this method it first traps itself in this crystal, by 0.43 eV, which would lower the zero-phonon line by as much. In our tests in GaN, this method's emission peaks were 0.15 to 0.9 eV too low.", "At a charge of −1 the extra electrons spread widely from each of the search's usual starting structures that settled in PBEsol, whose conduction band lies too low. So four distorted starting structures were relaxed again at a k-point where that band lies 0.22 eV higher. None gave a settled structure with those electrons localised in the gap. A DX centre isn't ruled out.", "By this method an electron also traps itself in the perfect crystal, by 0.30 eV, so no more than the rest of its depth binds it to the defect.", "O₂ is taken as no richer than at 1000 K and 1 bar, and all else is at 0 K. With the Fermi level less than 3.40 eV above the valence-band top its energy is below zero, so it would form until it had pushed the Fermi level back.", "The remaining notes are on the crystal's structure and ground state.", "The crystal lies 6 meV per atom above another structure of this formula, one built by analogy with a form of CdTa₂O₆, in space group Pbcn."]}, "run_times": {"this_property": ["Our DFT code, r²SCAN single point (18 atoms, 75 k-points): 5 s on 4 vCPUs (Intel Xeon 6975P-C).", "Our DFT code, HSE06 single point with band energies (18 atoms, 32 k-points, bands at 1 k-point): 23 s on 16 vCPUs (AMD EPYC).", "Our DFT code, r²SCAN single point with band energies (18 atoms, 108 k-points, bands at 4 k-points): 11 s on 4 vCPUs (AMD EPYC).", "Our DFT code, r²SCAN DFPT Γ-point phonons, permittivity and Born charges with their ground state (18 atoms, 75 k-points, further k-points of its own for the field's response): 22 s on 16 vCPUs (AMD EPYC).", "pydefect, finite-size charge corrections, 13 runs: 2 to 3 s each on 4 vCPUs, summing to 34 s.", "Its runs, timed or not, include those on the perfect crystal, and any on an element, but not those behind its hull of competing phases."]}}